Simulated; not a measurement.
{"material": "amorphous Si₇₄C₁₅N₁₁ at 2.215 g/cm³", "family": "covalent amorphous films", "design": {"base": "Si", "second": "N", "second_percent": 11, "third": "C", "third_percent": 15, "fourth": null, "fourth_percent": 0, "packing": 89}, "nominal_atomic_percent": {"C": 15.0, "N": 11.0, "Si": 74.0}, "method": "One cell of this glass, which learned potentials quenched from the melt and DFT then relaxed. One cell's values scatter about the glass's. Springs hindered gas molecules from forming while it was hot, and where there is Si they also hinder any O from bonding to C or H. The density is an input. So fast a quench leaves far more dangling bonds than a real film has, and the composition may really crystallise or unmix. VASP then calculated the cells in r²SCAN+rVV10 at one k-point, without spin. A cell counts as relaxed if no force is over 0.15 eV/Å. A learned potential proposes how the ions follow a strain or a field, and directions in which it slides are pinned. That can leave one cell's modulus a fifth too high. The moduli are Voigt's averages, an upper bound. Neighbours are counted within 0.4 Å of the sum of their covalent radii but not across four-membered rings, and their means are over the atoms other than hydrogen. The mean bond length averages each kind of bond's median, and leaves out bonds to hydrogen. The formation energy is from the elements' crystals and molecules, whose runs had their own cutoff and k-meshes, with no correction. The electrons' responses are plain r²SCAN's. The spectrum is of independent electrons on a finer mesh, with the empty bands raised by HSE06's shift. The index is at 633 nm, from ε∞ in a finite field, with that spectrum's dispersion. A defect's absorption can pull a cell's index below √ε∞.", "check_against_measurements": {"summary": "Against measurements on deposited films, at their measured densities, this method's mean error, and its root-mean-square error in a change, were: Young's modulus 15% high and 31% (9 cases, and 4 with no value); index 31% high and 76% (10 cases, and 7 with no value); dielectric constant κ 4% low and 23% (13 cases, and 1 with no value). Over amorphous materials of all sorts, they were 1% high and 2% for 50 bond lengths, and 1% high and 13% for 53 coordination numbers. The index did no better than predicting no change. No formation energy or thermal conductivity was compared.", "properties": {"Young's modulus": {"bar": "missed, with an error in a change of 31%, against a bar of 22% and 143% for predicting no change", "least_change_taken_as_resolved": "37%"}, "dielectric constant κ": {"bar": "missed, with an error in a change of 23%, against a bar of 15% and 40% for predicting no change", "least_change_taken_as_resolved": "27%"}, "mean bond length": {"bar": "missed, with an error in a change of 2.7% among films, against a bar of 2% and 22% for predicting no change", "least_change_taken_as_resolved": "4%"}, "mean coordination number": {"bar": "missed, with an error in a change of 13% (15% among films), against a bar of 10% and 69% for predicting no change", "least_change_taken_as_resolved": "17%"}}, "failed": {"refractive index": "an error in a change of 76%, against a bar of 3.5% and 18% for predicting no change"}}, "doubts": [], "atoms_in_the_cell": {"C": 15, "N": 12, "Si": 75}, "density_g_per_cm3": 2.215, "youngs_modulus_gpa": 110.306, "mean_coordination": 3.725, "mean_bond_length_angstrom": 2.143, "formation_energy_ev_per_atom": 0.104, "pressure_gpa": -6.562, "static_dielectric_constant": 18.051, "refractive_index": 3.673, "bulk_modulus_gpa": 55.434, "shear_modulus_gpa": 47.205, "electronic_dielectric_constant": 13.742, "hse06_gap_between_levels_at_gamma_ev": 0.614, "failures": [], "structure_from_the_learned_potential": {"cubic_cell_side_angstrom": 12.254, "positions_angstrom": {"C": [[1.866, 0.002, 2.983], [8.588, 3.021, 5.27], [9.699, 2.756, 2.534], [3.918, 4.851, 3.595], [7.125, 3.469, 7.987], [3.096, 11.008, 5.406], [4.638, 8.312, 5.437], [5.087, 10.725, 7.725], [6.286, 10.576, 4.691], [4.917, 0.763, 3.816], [1.054, 0.994, 6.039], [10.822, 12.053, 2.726], [6.502, 3.363, 2.843], [5.773, 1.3, 0.694], [6.89, 0.768, 6.314]], "N": [[11.165, 1.566, 0.287], [4.146, 1.187, 6.695], [0.28, 2.316, 3.277], [5.548, 3.247, 5.486], [6.398, 6.02, 4.599], [7.897, 0.673, 3.565], [2.848, 2.456, 4.425], [8.856, 0.807, 0.525], [9.001, 3.736, 12.211], [0.616, 9.787, 2.079], [5.928, 0.99, 9.117], [4.243, 10.286, 2.578]], "Si": [[10.651, 10.521, 11.164], [11.153, 12.052, 9.241], [7.617, 10.448, 1.514], [2.836, 7.346, 0.951], [1.004, 3.266, 1.923], [8.491, 9.292, 11.86], [5.475, 7.503, 4.025], [8.777, 9.934, 7.383], [1.955, 8.559, 9.296], [8.499, 5.18, 0.95], [11.884, 6.374, 6.044], [11.621, 7.12, 0.297], [8.915, 3.058, 8.685], [9.203, 7.033, 11.897], [2.699, 0.218, 6.609], [4.186, 0.623, 12.129], [9.071, 0.73, 8.901], [2.644, 5.385, 8.792], [2.642, 5.53, 4.882], [0.245, 11.675, 7.065], [5.878, 9.695, 3.064], [7.025, 2.67, 6.292], [0.684, 6.503, 3.887], [7.713, 6.291, 5.788], [0.582, 1.912, 12.198], [3.638, 9.617, 1.031], [10.117, 1.849, 5.708], [9.183, 8.187, 5.769], [0.364, 11.047, 3.241], [1.45, 10.302, 0.596], [9.935, 4.631, 2.781], [3.642, 10.395, 9.123], [9.382, 4.771, 5.118], [3.482, 7.223, 6.287], [10.933, 1.635, 3.418], [2.002, 11.99, 8.739], [1.285, 10.152, 5.521], [7.123, 12.177, 9.959], [6.217, 4.557, 1.325], [6.95, 5.363, 7.89], [0.681, 8.049, 2.084], [3.226, 3.265, 2.873], [3.538, 11.588, 3.615], [4.775, 10.064, 5.892], [6.405, 9.213, 10.623], [10.465, 12.247, 0.714], [4.714, 6.214, 8.097], [6.747, 10.228, 8.57], [5.376, 2.848, 11.809], [8.661, 0.078, 6.688], [9.65, 2.337, 0.73], [3.035, 6.831, 10.763], [8.107, 10.118, 5.0], [8.994, 11.533, 3.221], [0.323, 9.001, 11.161], [1.464, 1.439, 4.225], [5.668, 4.438, 4.21], [6.517, 0.149, 4.546], [0.185, 2.366, 7.04], [7.246, 0.177, 0.238], [4.596, 10.603, 11.31], [5.246, 1.978, 2.381], [8.122, 2.441, 3.475], [2.016, 0.317, 1.024], [0.584, 1.438, 9.588], [1.242, 4.655, 6.804], [4.355, 1.98, 5.172], [12.069, 5.299, 1.985], [7.59, 6.041, 10.159], [1.301, 8.079, 6.903], [4.447, 6.13, 2.293], [8.23, 3.874, 10.688], [5.478, 0.371, 7.512], [6.379, 2.62, 9.523], [5.378, 7.092, 10.237]]}}, "structure_relaxed_by_dft": {"cubic_cell_side_angstrom": 12.254, "positions_angstrom": {"C": [[1.867, 0.007, 2.984], [8.602, 3.02, 5.283], [9.703, 2.766, 2.544], [3.903, 4.835, 3.586], [7.077, 3.478, 7.998], [3.111, 11.007, 5.403], [4.644, 8.302, 5.41], [5.123, 10.707, 7.715], [6.3, 10.563, 4.686], [4.924, 0.758, 3.814], [1.059, 1.0, 6.049], [10.831, 12.051, 2.722], [6.506, 3.365, 2.836], [5.781, 1.294, 0.679], [6.913, 0.763, 6.308]], "N": [[11.177, 1.579, 0.286], [4.169, 1.178, 6.684], [0.28, 2.33, 3.281], [5.558, 3.241, 5.467], [6.394, 6.021, 4.593], [7.9, 0.684, 3.558], [2.852, 2.456, 4.425], [8.875, 0.818, 0.518], [8.987, 3.765, 12.245], [0.597, 9.788, 2.084], [5.94, 0.963, 9.116], [4.257, 10.318, 2.533]], "Si": [[10.655, 10.511, 11.184], [11.152, 12.065, 9.267], [7.62, 10.456, 1.522], [2.807, 7.341, 0.983], [0.993, 3.281, 1.924], [8.486, 9.296, 11.872], [5.491, 7.501, 3.999], [8.849, 9.975, 7.329], [1.952, 8.558, 9.258], [8.482, 5.201, 1.012], [11.799, 6.423, 6.016], [11.635, 7.119, 0.28], [8.834, 3.052, 8.766], [9.175, 7.036, 11.911], [2.72, 0.215, 6.609], [4.194, 0.574, 12.172], [9.081, 0.745, 8.926], [2.67, 5.356, 8.868], [2.633, 5.493, 4.881], [0.265, 11.66, 7.074], [5.876, 9.693, 3.049], [7.027, 2.666, 6.29], [0.668, 6.489, 3.897], [7.712, 6.279, 5.776], [0.598, 1.929, 12.208], [3.613, 9.605, 1.018], [10.126, 1.824, 5.71], [9.215, 8.149, 5.727], [0.348, 11.055, 3.242], [1.444, 10.294, 0.596], [9.942, 4.645, 2.817], [3.675, 10.366, 9.076], [9.424, 4.786, 5.154], [3.479, 7.205, 6.238], [10.937, 1.637, 3.412], [2.003, 11.936, 8.738], [1.302, 10.163, 5.516], [7.153, 12.156, 9.949], [6.199, 4.571, 1.339], [6.929, 5.393, 7.884], [0.629, 8.053, 2.122], [3.225, 3.255, 2.864], [3.546, 11.593, 3.606], [4.791, 10.049, 5.878], [6.433, 9.246, 10.593], [10.482, 0.003, 0.722], [4.693, 6.239, 8.095], [6.801, 10.198, 8.526], [5.318, 2.854, 11.835], [8.685, 0.099, 6.729], [9.661, 2.357, 0.742], [3.023, 6.841, 10.81], [8.121, 10.063, 4.964], [8.99, 11.531, 3.224], [0.341, 9.007, 11.151], [1.462, 1.443, 4.228], [5.668, 4.441, 4.201], [6.523, 0.138, 4.541], [0.195, 2.381, 7.03], [7.272, 0.184, 0.232], [4.585, 10.574, 11.296], [5.264, 1.964, 2.39], [8.123, 2.448, 3.48], [1.972, 0.305, 1.029], [0.63, 1.401, 9.618], [1.183, 4.69, 6.79], [4.364, 1.978, 5.165], [12.07, 5.317, 1.966], [7.528, 6.056, 10.166], [1.287, 8.068, 6.845], [4.433, 6.138, 2.308], [8.202, 3.908, 10.736], [5.501, 0.356, 7.499], [6.319, 2.611, 9.501], [5.333, 7.145, 10.226]]}}, "run_times": ["melt and quenches on learned NEPs in LAMMPS, and an anneal on PET-MAD-S 1.6, 6 runs (97 to 102 atoms): 2,534 to 4,554 s each on 4 vCPUs (AMD EPYC, Intel Xeon).", "r²SCAN+rVV10 relaxation in VASP, 6 runs (97 to 102 atoms): 414 to 986 s each on 16 vCPUs (AMD EPYC, Intel Xeon).", "r²SCAN response to a field in VASP, 3 runs (97 to 102 atoms): 2,167 to 5,513 s each on 16 vCPUs (AMD EPYC).", "r²SCAN+rVV10 force constants in VASP, 3 runs (97 to 102 atoms): 904 to 1,134 s each on 16 vCPUs (AMD EPYC).", "r²SCAN+rVV10 elastic constants in VASP, 6 runs (97 to 102 atoms): 1,352 to 2,357 s each on 16 vCPUs (AMD EPYC).", "HSE06 levels in VASP, 4 runs (97 to 102 atoms): 128 to 180 s each on 16 vCPUs (AMD EPYC).", "r²SCAN optical spectrum in VASP, 4 runs (97 to 102 atoms): 692 to 898 s each on 16 vCPUs (AMD EPYC).", "r²SCAN response to a field in VASP, with no result: 141 s on 16 vCPUs (AMD EPYC).", "a step, with no result: 14,035 s on 16 vCPUs (AMD EPYC)."]}